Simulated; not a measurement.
{"formula": "Ta2V3B6", "space_group": "Cmmm", "property": "plasma frequency and Fermi velocity", "method": {"name": "r²SCAN", "program": "The DFT code and BoltzTraP2 26.3.1", "known_error": "In our tests on 28 metals, its plasma frequencies missed the measured ones by 13% in the median and were mostly too high, most of all in the magnets Fe and FeSn, at 1.7 and 2.6 times the measured."}, "notes": ["BoltzTraP2 interpolated the bands from 872 irreducible k-points. The sums over the Fermi surface are at 300 K, without spin–orbit coupling. The plasma frequency is Drude's, unscreened. All electrons are taken to have one mean free path λ, which isn't calculated. Correlations that make electrons heavier are left out."], "structure": {"cell": {"a": 3.037, "b": 21.875, "c": 3.155}, "sites": [["Ta", "4i", 0, 0.3825, 0], ["V", "2a", 0, 0, 0], ["V", "4j", 0, 0.1969, 0.5], ["B", "4i", 0, 0.2729, 0], ["B", "4j", 0, 0.0816, 0.5], ["B", "4j", 0, 0.4609, 0.5]], "relaxed_in": "r²SCAN", "starting_structure": "a calculated one from the Open Quantum Materials Database"}, "values": {"plasma_frequency_eV": 4.15, "rms_fermi_velocity_1e5_m_per_s": 4.37, "resistivity_times_mean_free_path_1e-16_ohm_m2": 13.3, "lowest_plasma_frequency_eV": 3.71, "highest_plasma_frequency_eV": 4.35, "resistivity_times_mean_free_path_along_best_axis_1e-16_ohm_m2": 11.3, "resistivity_times_mean_free_path_along_worst_axis_1e-16_ohm_m2": 16.2}, "ground_state": {"method": "r²SCAN", "program": "dft", "energy_above_hull_meV_per_atom": 51, "magnetic_order": "none"}, "notes_on_the_results": {"notes": ["The plasma frequency is 4.35 eV along b, 4.34 along a and 3.71 along c, with a root mean square of 4.15. On their own k-mesh, these sums have 0.33 states per eV and atom at the Fermi level.", "The resistivity times λ is 11.3 × 10⁻¹⁶ Ω m² along a, 13.2 along b and 16.2 along c, with a harmonic mean of 13.3."]}, "run_times": {"this_property": ["r²SCAN single point with band energies, 5 runs (11 atoms, 585 k-points): from 9 s (bands at 429 k-points) to 15 s (bands at 872 k-points) on 16 vCPUs (AMD EPYC), summing to 62 s.", "BoltzTraP2, band interpolation and Boltzmann transport, 3 runs (11 atoms, 6 bands): from 3 s (144 irreducible k-points) to 6 s (872 irreducible k-points) on 4 vCPUs (AMD EPYC), summing to 13 s.", "Together these used 17 vCPU-minutes."]}}